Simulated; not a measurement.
{"formula": "Sc6MgZr3", "space_group": "P2_1/m", "property": "electric field gradients and quadrupole couplings", "method": {"name": "r²SCAN", "program": "dft", "known_error": "In our tests on 74 crystals, none a known magnet or with a U, 83 quadrupole couplings lay typically 10% from the measured ones, but small ones can be far off, and in four salts with nearly degenerate d orbitals Fe's Mössbauer splittings were mostly 1.6 to 3 times too large."}, "notes": ["The gradients are for atoms at rest. Vzz is the tensor's principal value of largest size. A coupling is the size of eQVzz/h, for the isotope's tabulated quadrupole moment Q (Stone, IAEA, INDC(NDS)-0833, 2021). A site's number counts its element's sites in the structure's order.", "The gradients are those of the magnetic state, whose order, uneven filling of the orbitals or slight distortion can give a site a gradient or an asymmetry that the structure's symmetry forbids. Where it makes a site's atoms differ, the largest is given. An NQR line leaves out the hyperfine field of that order, which would split it."], "caution": "Some of these results are doubtful; see the notes after them.", "structure": {"cell": {"a": 10.28, "b": 3.202, "c": 15.405, "beta": 108.3}, "sites": [["Sc", "2e", 0.0371, 0.25, 0.0991], ["Sc", "2e", 0.1459, 0.25, 0.7987], ["Sc", "2e", 0.4277, 0.25, 0.3913], ["Sc", "2e", 0.5583, 0.25, 0.1004], ["Sc", "2e", 0.6677, 0.25, 0.8175], ["Sc", "2e", 0.7508, 0.25, 0.5006], ["Mg", "2e", 0.3498, 0.25, 0.6914], ["Zr", "2e", 0.2533, 0.25, 0.996], ["Zr", "2e", 0.8539, 0.25, 0.6996], ["Zr", "2e", 0.9723, 0.25, 0.4012]], "relaxed_in": "r²SCAN", "starting_structure": "a calculated one from the Alexandria database"}, "values": {"sites": {"Sc1": {"Vzz_1e21_V_per_m2": 1.76, "asymmetry": 0.75, "Vzz_axis": "towards a neighbouring Zr", "isotope": "45Sc", "quadrupole_coupling_size_MHz": 9.34, "highest_NQR_line_MHz": 1.88}, "Sc2": {"Vzz_1e21_V_per_m2": 0.56, "asymmetry": 0.7, "Vzz_axis": "along b (towards a neighbouring Sc)", "isotope": "45Sc", "quadrupole_coupling_size_MHz": 2.96, "highest_NQR_line_MHz": 0.6}, "Sc3": {"Vzz_1e21_V_per_m2": 1.55, "asymmetry": 0.55, "Vzz_axis": "at 90° to its shortest bond (to Sc)", "isotope": "45Sc", "quadrupole_coupling_size_MHz": 8.25, "highest_NQR_line_MHz": 1.71}, "Sc4": {"Vzz_1e21_V_per_m2": -1.54, "asymmetry": 0.44, "Vzz_axis": "along b (towards a neighbouring Sc)", "isotope": "45Sc", "quadrupole_coupling_size_MHz": 8.21, "highest_NQR_line_MHz": 1.73}, "Sc5": {"Vzz_1e21_V_per_m2": 1.42, "asymmetry": 0.37, "Vzz_axis": "at 23° to its shortest bond (to Zr)", "isotope": "45Sc", "quadrupole_coupling_size_MHz": 7.56, "highest_NQR_line_MHz": 1.6}, "Sc6": {"Vzz_1e21_V_per_m2": -2.0, "asymmetry": 0.34, "Vzz_axis": "towards a neighbouring Sc", "isotope": "45Sc", "quadrupole_coupling_size_MHz": 10.6, "highest_NQR_line_MHz": 2.25}, "Mg": {"Vzz_1e21_V_per_m2": 1.03, "asymmetry": 0.18, "isotope": "25Mg", "quadrupole_coupling_size_MHz": 4.94, "highest_NQR_line_MHz": 1.47}, "Zr1": {"Vzz_1e21_V_per_m2": -4.58, "asymmetry": 0.21, "isotope": "91Zr", "quadrupole_coupling_size_MHz": 19.5, "highest_NQR_line_MHz": 5.8}, "Zr2": {"Vzz_1e21_V_per_m2": -5.42, "asymmetry": 0.15, "isotope": "91Zr", "quadrupole_coupling_size_MHz": 23.1, "highest_NQR_line_MHz": 6.89}, "Zr3": {"Vzz_1e21_V_per_m2": 6.66, "asymmetry": 0.88, "isotope": "91Zr", "quadrupole_coupling_size_MHz": 28.3, "highest_NQR_line_MHz": 7.64}}}, "ground_state": {"method": "r²SCAN", "program": "dft", "energy_above_hull_meV_per_atom": 46, "magnetic_order": "ferromagnetic", "kind_of_order_is_decided_in_this_method": false}, "notes_on_the_results": {"notes": ["At Mg, Zr1, Zr2 and Zr3, a coarser mesh of k-points may change the gradient by up to a quarter, or by 0.04 × 10²¹ V/m² where it is small.", "Where the asymmetry is near 1, Vzz's sign and axis say little.", "The remaining notes are on the crystal's structure and ground state.", "The magnetic order is undecided, since the lowest states are too close to rank with confidence. DFT often gives a metal weak moments that the real one lacks, so this one's may not be real."]}, "run_times": {"this_property": ["r²SCAN single point with electric field gradients, 2 runs (20 atoms, spin-polarised): 2.7 min (192 k-points) and 3.8 min (420 k-points) on 16 vCPUs (AMD EPYC)."]}}